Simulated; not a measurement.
{"formula": "Cs3In2Br9", "space_group": "P6_3/mmc", "property": "infrared spectrum", "method": {"name": "r²SCAN+rVV10, from the harmonic vibrations at Γ and the Born charges, with the response to a field in r²SCAN", "program": "dft", "known_error": "In our tests of r²SCAN on 200 measured infrared and Raman lines of 41 crystals, half of the frequencies were within 1.6% and nine in ten within 7%, soft ones worst, but no intensity was compared with a measurement."}, "notes": ["By symmetry, the optical modes are 5A1g + 6E1g + 8E2g, seen in Raman spectra alone; 5A2u + 7E1u, seen in infrared spectra alone; and A1u + 2A2g + 6B1g + 2B1u + B2g + 5B2u + 6E2u, seen in neither.", "Only a few kinds of bond are examined in naming a mode's motion, so it may also stretch others.", "The lines are at their harmonic, transverse frequencies. Stability away from Γ wasn't calculated. Intensities are areas, averaged over directions and for a mole of the formula as it's written. A relative one has the largest as 100, and is null where symmetry forbids the line. Brackets give the direction of the field that is absorbed. Only the main shares of the kinetic energy are given.", "The remaining notes are on the crystal's structure and ground state.", "The gap of a halide in r²SCAN+rVV10 is typically 25 to 35% too narrow, by our tests."], "caution": "Some of these results are doubtful; see the notes after them.", "values": {"infrared_active_lines": 12, "strongest_line_cm-1": 207, "its_intensity_km_per_mol": 392, "total_intensity_km_per_mol": 994, "highest_polar_longitudinal_frequency_cm-1": 223, "lines": [{"frequency_cm-1": 19, "symmetry": "E2u", "relative_intensity": null, "raman_active": false, "kinetic_energy": "Br 55%, Cs 34%", "motion": "turns In₂Br₉ groups"}, {"frequency_cm-1": 19, "symmetry": "E2g", "relative_intensity": null, "raman_active": true, "kinetic_energy": "Br 55%, Cs 24%, In 20%", "motion": "shifts In₂Br₉ groups"}, {"frequency_cm-1": 28, "symmetry": "E1g", "relative_intensity": null, "raman_active": true, "kinetic_energy": "Br 72%, Cs 15%", "motion": "turns In₂Br₉ groups"}, {"frequency_cm-1": 34, "symmetry": "B1g", "relative_intensity": null, "raman_active": false, "kinetic_energy": "Br 44%, Cs 41%, In 15%", "motion": "shifts In₂Br₉ groups"}, {"frequency_cm-1": 35, "symmetry": "A2g", "relative_intensity": null, "raman_active": false, "kinetic_energy": "Br 100%", "motion": "turns In₂Br₉ groups"}, {"frequency_cm-1": 41, "symmetry": "E1u (⊥ c)", "relative_intensity": 2, "raman_active": false, "kinetic_energy": "Cs 70%, Br 28%"}, {"frequency_cm-1": 42, "symmetry": "B1u", "relative_intensity": null, "raman_active": false, "kinetic_energy": "Br 100%", "motion": "turns In₂Br₉ groups"}, {"frequency_cm-1": 43, "symmetry": "A1g", "relative_intensity": null, "raman_active": true, "kinetic_energy": "Cs 97%"}, {"frequency_cm-1": 45, "symmetry": "E2g", "relative_intensity": null, "raman_active": true, "kinetic_energy": "Cs 88%"}, {"frequency_cm-1": 45, "symmetry": "B1g", "relative_intensity": null, "raman_active": false, "kinetic_energy": "Cs 98%"}, {"frequency_cm-1": 45, "symmetry": "B2u", "relative_intensity": null, "raman_active": false, "kinetic_energy": "Cs 84%, Br 15%"}, {"frequency_cm-1": 46, "symmetry": "B2g", "relative_intensity": null, "raman_active": false, "kinetic_energy": "Br 100%", "motion": "bends In₂Br₉ groups"}, {"frequency_cm-1": 46, "symmetry": "E1g", "relative_intensity": null, "raman_active": true, "kinetic_energy": "Cs 72%, Br 28%"}, {"frequency_cm-1": 47, "symmetry": "A2u (∥ c)", "relative_intensity": 1, "raman_active": false, "kinetic_energy": "Cs 94%"}, {"frequency_cm-1": 49, "symmetry": "A2u (∥ c)", "relative_intensity": 12, "raman_active": false, "kinetic_energy": "Cs 70%, Br 21%"}, {"frequency_cm-1": 49, "symmetry": "E2g", "relative_intensity": null, "raman_active": true, "kinetic_energy": "Br 81%, Cs 18%", "motion": "bends In₂Br₉ groups"}, {"frequency_cm-1": 49, "symmetry": "E2u", "relative_intensity": null, "raman_active": false, "kinetic_energy": "Cs 49%, In 28%, Br 22%"}, {"frequency_cm-1": 50, "symmetry": "B1g", "relative_intensity": null, "raman_active": false, "kinetic_energy": "Cs 54%, Br 23%, In 22%"}, {"frequency_cm-1": 51, "symmetry": "E1g", "relative_intensity": null, "raman_active": true, "kinetic_energy": "Br 52%, In 42%"}, {"frequency_cm-1": 53, "symmetry": "A1u", "relative_intensity": null, "raman_active": false, "kinetic_energy": "Br 100%", "motion": "bends In₂Br₉ groups"}, {"frequency_cm-1": 54, "symmetry": "E1u (⊥ c)", "relative_intensity": 20, "raman_active": false, "kinetic_energy": "Cs 74%, Br 18%"}, {"frequency_cm-1": 56, "symmetry": "E2g", "relative_intensity": null, "raman_active": true, "kinetic_energy": "Cs 61%, Br 32%"}, {"frequency_cm-1": 59, "symmetry": "E1u (⊥ c)", "relative_intensity": 3, "raman_active": false, "kinetic_energy": "Br 83%, Cs 17%", "motion": "bends In₂Br₉ groups"}, {"frequency_cm-1": 59, "symmetry": "E2u", "relative_intensity": null, "raman_active": false, "kinetic_energy": "Br 72%"}, {"frequency_cm-1": 69, "symmetry": "A2g", "relative_intensity": null, "raman_active": false, "kinetic_energy": "Br 100%", "motion": "bends In₂Br₉ groups"}, {"frequency_cm-1": 70, "symmetry": "B1u", "relative_intensity": null, "raman_active": false, "kinetic_energy": "Br 100%", "motion": "bends In₂Br₉ groups"}, {"frequency_cm-1": 76, "symmetry": "B2u", "relative_intensity": null, "raman_active": false, "kinetic_energy": "Br 66%, In 20%", "motion": "bends In₂Br₉ groups"}, {"frequency_cm-1": 78, "symmetry": "E2u", "relative_intensity": null, "raman_active": false, "kinetic_energy": "Br 97%", "motion": "bends In₂Br₉ groups"}, {"frequency_cm-1": 80, "symmetry": "A1g", "relative_intensity": null, "raman_active": true, "kinetic_energy": "Br 82%, In 15%", "motion": "bends In₂Br₉ groups"}, {"frequency_cm-1": 83, "symmetry": "E1g", "relative_intensity": null, "raman_active": true, "kinetic_energy": "Br 94%", "motion": "bends In₂Br₉ groups"}, {"frequency_cm-1": 84, "symmetry": "E1u (⊥ c)", "relative_intensity": 3, "raman_active": false, "kinetic_energy": "Br 92%", "motion": "bends In₂Br₉ groups"}, {"frequency_cm-1": 87, "symmetry": "E2g", "relative_intensity": null, "raman_active": true, "kinetic_energy": "Br 93%", "motion": "bends In₂Br₉ groups"}, {"frequency_cm-1": 94, "symmetry": "A2u (∥ c)", "relative_intensity": 20, "raman_active": false, "kinetic_energy": "Br 74%, In 21%", "motion": "bends In₂Br₉ groups"}, {"frequency_cm-1": 102, "symmetry": "B1g", "relative_intensity": null, "raman_active": false, "kinetic_energy": "Br 88%", "motion": "bends In₂Br₉ groups"}, {"frequency_cm-1": 102, "symmetry": "E2g", "relative_intensity": null, "raman_active": true, "kinetic_energy": "Br 80%, In 17%", "motion": "bends In₂Br₉ groups"}, {"frequency_cm-1": 103, "symmetry": "E1u (⊥ c)", "relative_intensity": 21, "raman_active": false, "kinetic_energy": "Br 81%, In 17%", "motion": "bends In₂Br₉ groups"}, {"frequency_cm-1": 105, "symmetry": "E1g", "relative_intensity": null, "raman_active": true, "kinetic_energy": "Br 95%", "motion": "bends In₂Br₉ groups"}, {"frequency_cm-1": 107, "symmetry": "E2u", "relative_intensity": null, "raman_active": false, "kinetic_energy": "Br 94%", "motion": "bends In₂Br₉ groups"}, {"frequency_cm-1": 111, "symmetry": "A1g", "relative_intensity": null, "raman_active": true, "kinetic_energy": "Br 66%, In 34%", "motion": "bends In₂Br₉ groups"}, {"frequency_cm-1": 111, "symmetry": "B2u", "relative_intensity": null, "raman_active": false, "kinetic_energy": "Br 69%, In 29%", "motion": "bends In₂Br₉ groups"}, {"frequency_cm-1": 112, "symmetry": "E2g", "relative_intensity": null, "raman_active": true, "kinetic_energy": "Br 96%", "motion": "stretches In–Br"}, {"frequency_cm-1": 112, "symmetry": "E1u (⊥ c)", "relative_intensity": 7, "raman_active": false, "kinetic_energy": "Br 94%", "motion": "stretches In–Br"}, {"frequency_cm-1": 137, "symmetry": "A2u (∥ c)", "relative_intensity": 34, "raman_active": false, "kinetic_energy": "Br 74%, In 26%", "motion": "stretches In–Br"}, {"frequency_cm-1": 153, "symmetry": "B1g", "relative_intensity": null, "raman_active": false, "kinetic_energy": "Br 78%, In 20%", "motion": "stretches In–Br"}, {"frequency_cm-1": 159, "symmetry": "B2u", "relative_intensity": null, "raman_active": false, "kinetic_energy": "Br 91%", "motion": "stretches In–Br symmetrically"}, {"frequency_cm-1": 159, "symmetry": "A1g", "relative_intensity": null, "raman_active": true, "kinetic_energy": "Br 90%", "motion": "stretches In–Br symmetrically"}, {"frequency_cm-1": 197, "symmetry": "E1g", "relative_intensity": null, "raman_active": true, "kinetic_energy": "Br 59%, In 41%", "motion": "stretches In–Br antisymmetrically"}, {"frequency_cm-1": 197, "symmetry": "A2u (∥ c)", "relative_intensity": 30, "raman_active": false, "kinetic_energy": "Br 77%, In 23%", "motion": "stretches In–Br symmetrically"}, {"frequency_cm-1": 201, "symmetry": "E2u", "relative_intensity": null, "raman_active": false, "kinetic_energy": "Br 60%, In 40%", "motion": "stretches In–Br antisymmetrically"}, {"frequency_cm-1": 202, "symmetry": "E2g", "relative_intensity": null, "raman_active": true, "kinetic_energy": "Br 51%, In 49%", "motion": "stretches In–Br antisymmetrically"}, {"frequency_cm-1": 207, "symmetry": "E1u (⊥ c)", "relative_intensity": 100, "raman_active": false, "kinetic_energy": "Br 51%, In 49%", "motion": "stretches In–Br antisymmetrically"}, {"frequency_cm-1": 211, "symmetry": "B1g", "relative_intensity": null, "raman_active": false, "kinetic_energy": "Br 65%, In 35%", "motion": "stretches In–Br"}, {"frequency_cm-1": 213, "symmetry": "B2u", "relative_intensity": null, "raman_active": false, "kinetic_energy": "Br 58%, In 42%", "motion": "stretches In–Br symmetrically"}, {"frequency_cm-1": 215, "symmetry": "A1g", "relative_intensity": null, "raman_active": true, "kinetic_energy": "Br 60%, In 39%", "motion": "stretches In–Br symmetrically"}]}, "structure": {"cell": {"a": 7.658, "c": 19.155}, "sites": [["Cs", "2b", 0, 0, 0.25], ["Cs", "4f", "1/3", "2/3", 0.0768], ["In", "4f", "1/3", "2/3", 0.6528], ["Br", "6h", 0.5073, 0.0146, 0.25], ["Br", "12k", 0.1645, 0.329, 0.5853]], "relaxed_in": "r²SCAN+rVV10", "starting_structure": "a calculated one from the Materials Cloud three-dimensional crystals database, as copied in the data set Massive Atomic Diversity"}, "ground_state": {"method": "r²SCAN+rVV10", "program": "dft", "energy_above_hull_meV_per_atom": 0, "magnetic_order": "none"}, "notes_on_the_results": {"notes": ["The Born charges, as means over directions and each element's atoms, are 1.35 for Cs, 2.93 for In and −1.10 for Br. A line's dipole needn't follow from the mean Born charges, since their principal values run from −1.49 to −0.76 for Br.", "The lowest vibration at Γ, at 19 cm⁻¹, is too near zero to tell whether the crystal would distort."]}, "run_times": {"this_property": ["r²SCAN+rVV10 finite-difference Γ-point phonons with their ground state (28 atoms, 32 k-points): 2.6 min on 16 vCPUs (AMD EPYC).", "r²SCAN DFPT permittivity and Born charges with their ground state (28 atoms, 32 k-points, further k-points of its own for the field's response): 46 s on 16 vCPUs (AMD EPYC).", "Together these used 53 vCPU-minutes."]}}